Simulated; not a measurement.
{"formula": "MoSe2", "space_group": "P6_3/mmc", "property": "the gap's shift by zero-point motion and by warming, and its slope", "method": {"name": "the gap with temperature, starting from the crystal as relaxed in r²SCAN+rVV10", "program": "VASP 6.6.1; our DFT code; the learned potential PET-OMAD", "settings": {"functional": "r2SCAN"}, "run_in": "r²SCAN", "in_general": "Second-order perturbation theory (Allen, Heine and Cardona, non-adiabatic) shifts the ground state's band edges by PBEsol's or r²SCAN's harmonic phonons, corrected for long polar waves. Thermal expansion comes from a learned potential, which relaxes the crystal itself, and its effect from the ground state's method. Anharmonicity, spin–orbit coupling and excitons are omitted. PBE's zero-point shifts mostly lie within 25% of measured ones (Miglio and others, 2020), and slopes are usually too gentle. A run that names no functional takes r²SCAN where the tool allows that for the crystal, and otherwise PBEsol. In our tests on 15 crystals, r²SCAN's zero-point shifts were 40% over measured ones at the median. PBEsol's shifts are ABINIT's or Quantum ESPRESSO 7.5's, with our own pseudopotentials. r²SCAN's are VASP's, from displaced supercells. Our scripts join the sums and work out α, the expansion, supercells' force constants and, outside ABINIT, the longest waves."}, "values": {"zero-point_shift_of_the_gap_with_r²SCAN's_phonons_in_meV": null, "shift_of_the_gap_at_300_K_from_the_static_crystal's_with_r²SCAN's_phonons_in_meV": null, "change_of_the_gap_with_temperature_near_300_K_with_r²SCAN's_phonons_in_meV/K": null, "change_of_the_gap_with_temperature_near_300_K_at_a_fixed_lattice_with_r²SCAN's_phonons_in_meV/K": -0.175, "zero-point_shift_of_the_gap_at_a_fixed_lattice_with_r²SCAN's_phonons_in_meV": -30, "shift_of_the_gap_at_300_K_at_a_fixed_lattice_with_r²SCAN's_phonons_in_meV": -63, "band_gap_at_300_K_with_r²SCAN's_phonons_in_eV": null, "Fröhlich_coupling_α_of_the_more_strongly_coupled_carrier_with_r²SCAN's_phonons": 0.0}, "structure": {"cell": {"a": 3.305, "c": 13.092}, "sites": [["Mo", "2c", "1/3", "2/3", 0.25], ["Se", "4f", "1/3", "2/3", 0.6234]], "relaxed_in": "r²SCAN+rVV10", "starting_structure": "a calculated one from the Materials Project"}, "notes_on_the_results": {"notes": ["The gap with temperature, by the non-adiabatic theory of Allen, Heine and Cardona in VASP, with r²SCAN's electrons and harmonic phonons in the ground state's own cell. Between the ground state's band edges this calculation has a gap of 1.00 eV.", "At a fixed lattice, zero-point motion moves the valence edge (at Γ) by +5 meV and the conduction edge (at a point near k = (0.18, 0.18, 0)) by −25, and so the gap by −30. At 300 K these are +5, −58 and −63 meV.", "For comparison, the long-range field of polar phonons alone would bind a hole by 1 meV (α = 0.032, with ⟨√m⟩² = 0.93 electron masses), and an electron by 1 meV (α = 0.026, with ⟨√m⟩² = 0.6 electron masses). That is Fröhlich's αħω, with ε∞ = 12.9, ε₀ = 13.2 and a mean polar phonon of 37 meV. The Born charges and ε∞ are by perturbation theory in our DFT code, with r²SCAN.", "The phonons' mean energy is 25 meV. The atoms' root mean square displacements along one axis at 0 and 300 K are, in pm: Se 3.7 and 7.5; Mo 3.2 and 6.7.", "The thermal expansion is by the quasi-harmonic approximation to first order, in the learned potential PET-OMAD, on a structure that the potential relaxed and DFT didn't. Put on the ground state's own cell, it changes the volume by +0.31% at 0 K and +0.91% at 300 K, by which temperature it has changed a by +0.22% and c by +0.46%. In r²SCAN+rVV10 that moves the gap by +4 and +19 meV, with a slope of +0.059 meV/K near 300 K. That expansion may be far off, as the learned potential that gives it has no dispersion, which layers, chains and molecules need.", "At a fixed lattice, the gap changes by −0.175 meV/K near 300 K. With the expansion's +4 and +19 meV, its shifts at 0 and 300 K would be −26 and −44 meV, with a slope of −0.116 meV/K, but those totals count as no value.", "The phonons were calculated in one supercell, of 54 atoms and with one wave vector for its electrons, and interpolated to a mesh of 22×22×6, with a correction for longer polar waves. Halving that mesh moves the shifts at 0 and 300 K by 2 and 1 meV, and the slope by 0.01 meV/K."]}, "run_times": {"this_calculation": ["Our DFT code, r²SCAN single point (6 atoms, 300 k-points): 5 s on 4 vCPUs (Intel Xeon).", "Our DFT code, r²SCAN DFPT permittivity and Born charges with their ground state (6 atoms, 300 k-points, 400-point k-mesh for the field's response in a reduced basis): 2.1 min on 16 vCPUs (Intel Xeon).", "The learned potential PET-OMAD, relaxation, and quasi-harmonic phonons in supercells (6-atom unit cell): 62 s on 4 vCPUs (AMD EPYC).", "Our DFT code, r²SCAN+rVV10 single point, 4 runs (6 atoms, 363 k-points): 4 to 5 s each on 4 vCPUs (AMD EPYC), summing to 19 s.", "Our DFT code, r²SCAN+rVV10 single point with band energies, 6 runs (6 atoms): from 5 s (300 k-points, bands at 7 k-points) to 31 s (300 k-points, bands at 47 k-points) on 4 vCPUs, summing to 63 s."]}}